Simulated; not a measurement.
{"formula": "Ba2PdPtO6", "space_group": "P-3m1", "property": "effective masses", "method": {"name": "r²SCAN without spin–orbit coupling or phonons, as the bare bands' conductivity masses, averaged over each edge's carriers at 300 K", "program": "The DFT code and BoltzTraP2 26.3.1"}, "notes": ["A carrier's mass is the harmonic mean over directions.", "The distance to the next band is the least at one k-point, among the states within 0.1 eV of the edge.", "Spin–orbit coupling on its heavy atoms can change the masses markedly.", "Coordinates of k are in the reciprocal axes of the conventional cell.", "The remaining notes are on the crystal's structure and ground state.", "In our tests on compounds of Rh, Ir, Pd, Pt or Au with oxygen or a halogen, the gap in r²SCAN was typically 30 to 50% narrower than HSE06's, which may itself be too wide."], "caution": "Some of these results are doubtful; see the notes after them.", "values": {"electron_mass_mₑ": 2.0, "electron_masses_by_direction_mₑ": {"in the ab plane": 1.9, "along c": 2.1}, "electron_density_of_states_mass_mₑ": 4.2, "effective_density_of_conduction_states_at_300_K_per_cm3": 2.1e+20, "conduction_bottom_at": "L", "distance_to_the_next_conduction_band_eV": 0.19, "hole_mass_mₑ": 3.4, "hole_masses_by_direction_mₑ": {"in the ab plane": 6.1, "along c": 1.8}, "hole_density_of_states_mass_mₑ": 11, "effective_density_of_valence_states_at_300_K_per_cm3": 8.9e+20, "valence_top_at": "M", "distance_to_the_next_valence_band_eV": 0.0}, "structure": {"cell": {"a": 5.691, "c": 5.366}, "sites": [["Ba", "2d", "1/3", "2/3", 0.2423], ["Pd", "1a", 0, 0, 0], ["Pt", "1b", 0, 0, 0.5], ["O", "6i", 0.1537, 0.8463, 0.7517]], "relaxed_in": "r²SCAN", "starting_structure": "a calculated one from the Alexandria database"}, "ground_state": {"method": "r²SCAN", "program": "dft", "energy_above_hull_meV_per_atom": 32, "magnetic_order": "none"}, "notes_on_the_results": {"notes": ["HSE06 puts the valence top near k = (0.28, 0, 0.01), so the holes' masses may differ from these.", "With spin–orbit coupling the valence top is at Γ, so the holes' masses may differ from these.", "The gap of these bands, 1.55 eV, is well under HSE06's with spin–orbit coupling, 2.76, so their edges may be other states than the real ones, or have other shapes."], "on_the_method": {"known_error": "We have no test on bands as narrow as its holes', whose masses depend strongly on the functional, and whose real carriers often hop as small polarons."}}, "run_times": {"this_property": ["r²SCAN single point with band energies, 3 runs (10 atoms, 80 k-points): from 6 s (bands at 1 k-point) to 16 s (bands at 62 k-points) on 4 vCPUs (AMD EPYC), summing to 36 s.", "r²SCAN single point with band energies, 3 runs (10 atoms, 80 k-points): from 12 s (bands at 281 k-points) to 14 s (bands at 320 k-points) on 16 vCPUs (AMD EPYC), summing to 39 s.", "BoltzTraP2, band interpolation and Boltzmann transport (10 atoms, 4 bands, 357 irreducible k-points): 5 s on 4 vCPUs (AMD EPYC).", "Together these used 13 vCPU-minutes."]}}